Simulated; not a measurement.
{"formula": "K2CuPt2O6", "space_group": "C2/m", "property": "effective masses", "method": {"name": "r²SCAN without spin–orbit coupling or phonons, as the bare bands' conductivity masses, averaged over each edge's carriers at 300 K", "program": "The DFT code and BoltzTraP2 26.3.1"}, "notes": ["A carrier's mass is the harmonic mean over directions.", "The distance to the next band is the least at one k-point, among the states within 0.1 eV of the edge.", "The masses are averaged over magnetic domains.", "The moments are held in their order, which a real crystal may have lost at 300 K. Another order, even of nearly the same energy, can halve or double a heavy mass.", "Values are capped at 50 mₑ. A heavier mass is only rough, and the interpolation's noise can make it far too light.", "The remaining notes are on the crystal's structure and ground state.", "r²SCAN can choose the wrong magnetic order, or give one to a crystal that really has none."], "caution": "Some of these results are doubtful; see the notes after them.", "structure": {"cell": {"a": 5.311, "b": 9.578, "c": 6.242, "beta": 105.88}, "sites": [["K", "4g", 0, 0.1594, 0], ["Cu", "2c", 0, 0, 0.5], ["Pt", "4h", 0, 0.3341, 0.5], ["O", "4i", 0.2768, 0, 0.3424], ["O", "8j", 0.2237, 0.1771, 0.6692]], "relaxed_in": "r²SCAN", "starting_structure": "a calculated one from the Alexandria database"}, "values": {"electron_mass_mₑ": 33, "electron_masses_by_direction_mₑ": {"along a": 21, "along b": 29, "normal to the ab plane": "over 50"}, "electron_density_of_states_mass_mₑ": 20, "effective_density_of_conduction_states_at_300_K_per_cm3": 2.2e+21, "distance_to_the_next_conduction_band_of_its_spin_eV": 0.55, "hole_mass_mₑ": 45, "hole_masses_by_direction_mₑ": {"along b": 21, "at 4° from a": "over 50", "at 4° from the normal to the ab plane": "over 50"}, "hole_density_of_states_mass_mₑ": 21, "effective_density_of_valence_states_at_300_K_per_cm3": 2.5e+21, "distance_to_the_next_valence_band_of_its_spin_eV": 0.45}, "ground_state": {"method": "r²SCAN", "program": "dft", "energy_above_hull_meV_per_atom": 0, "magnetic_order": "antiferromagnetic", "kind_of_order_is_decided_in_this_method": false}, "notes_on_the_results": {"notes": ["Electrons: 20.7 mₑ along a, 29.3 along b and 110 normal to the ab plane, with a harmonic mean of 32.6. Their density-of-states mass, with all bands and valleys, is 19.6 mₑ. At the edge's own wavevector, the next band of its spin lies 0.62 eV higher. Among the states within 0.1 eV of the edge, that vertical distance falls to about 0.55 eV.", "Holes: 21.0 mₑ along b, 62 at 4° from a and 310 at 4° from the normal to the ab plane, with a harmonic mean of 44.7. Their density-of-states mass, with all bands and valleys, is 21.3 mₑ. At the edge's own wavevector, the next band of its spin lies 0.48 eV lower. Among the states within 0.1 eV of the edge, that vertical distance falls to about 0.45 eV.", "The gap of these bands, 0.94 eV, is well under HSE06's, 3.40, but HSE06 can overstate the gaps of such compounds, so either may be the nearer.", "The magnetic cell is twice as large as the crystal's primitive cell. That folds the bands, so the next band can be the same one, brought from another wavevector.", "The remaining notes are on the crystal's structure and ground state.", "The magnetic order is undecided, since the lowest states are too close to rank with confidence.", "The gap depends on the order: in r²SCAN and on the same k-points, another state, with a net moment of 1.0 μB per formula unit, has a gap that is 0.11 eV narrower.", "Without a U, the gap in r²SCAN of a compound with moments on an open d shell can be several times too narrow."], "on_the_method": {"known_error": "We have no test on magnets or on bands as narrow as its electrons' and holes', whose masses depend strongly on the functional, and whose real carriers often hop as small polarons."}}, "run_times": {"this_property": ["r²SCAN single point with band energies, 5 runs (22 atoms, 120 k-points, spin-polarised): from 17 s (bands at 2 k-points) to 1.8 min (bands at 320 k-points) on 16 vCPUs, summing to 4.6 min.", "BoltzTraP2, band interpolation and Boltzmann transport (22 atoms, 6 bands, 271 irreducible k-points): 6 s on 4 vCPUs (Intel Xeon).", "Together these used 74 vCPU-minutes."]}}